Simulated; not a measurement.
{"property": "binding of a point defect to a dislocation", "host": "BP", "host_structure": "zinc-blende", "dislocation": "30° Shockley partial", "burgers_vector": "1/6⟨112⟩, 1.85 Å long", "line": "⟨110⟩", "glide_plane": "{111}", "core": "B core", "form": "glide set, with its core atoms paired along the line", "defect": "Cu in place of B", "series": ["Substitutes for B, and its vacancy, at the 30° Shockley partial (B core) in BP, by defect", "Cu in place of B at the dislocations of BP, by dislocation"], "definition": "The defect's energy in the perfect crystal less that at its best place found at the core, each over the same cell without it, so that a positive value means attraction. The defect is defined by the atoms added and removed, and may take any shape. The main value has the Fermi level at the middle of each method's own gap, and on each side the charge that HSE06 makes stable there, among those found. The cores' own bands keep their filling.", "cell": "A periodic cell of 576 atoms, 12.8 Å long along the line, has two straight dislocations of opposite sign, joined by a ribbon of intrinsic stacking fault. Each lies 15 Å from the nearest other, and the cell was strained to cancel its mean stress, except along the line. The two cores are chemically unlike, and can carry opposite charges, which shifts each one's electrostatic potential. One dislocation takes the defect.", "method": "Plane-wave PAW DFT in our DFT code, at 0 K, with no vibrations or spin–orbit coupling. Every run has a cutoff of 330 eV (the middle of its fade, and below the program's default for many elements) and Gaussian smearing of 0.01 eV. r²SCAN relaxed the structures, at its own lattice. The values in HSE06 and a dielectric-dependent r²SCAN hybrid (11.4% exact exchange, which is 1/ε∞ in r²SCAN) are single points on those. Each supercell's energy follows our DFT code's search for lower electronic states, magnetic ones included. The reference is a perfect supercell of 576 atoms with the same length along the line. Forces are under 0.02 eV/Å, at the k-point (¼, ¼, ¼). Charged cells have Kumagai and Oba's correction, with r²SCAN's static permittivity (a mean of 8.8), and the two cells are aligned by the potential at the atoms farthest from the cores. A charge counts only where our own test finds its carriers bound to the defect, and not spread through the cell or along a core. A carrier that only a hybrid's own relaxation would trap is missed.", "search": "At the core the learned potential PET-MAD made 62 relaxations, from unlike sites and from random leaps. At each charge of the main search another learned potential relaxed 42 starts. DFT relaxed 28 structures: the lowest of those and some sites picked for their strain or bonding, and at other charges its own lowest and some with a bond opened, and some for their likeness to the crystal's best. The perfect crystal was searched likewise, with 9 in DFT.", "known_errors": "This kind of calculation missed its small check against measurements. In Si, r²SCAN binds neutral O 44% and neutral B 90% more strongly than measured, and neutral Au 53% more weakly, though measurements average over sites. A weaker check of sites, mostly against images of nitride alloys, passed with 9 of 10: in eight cases in GaN, AlN and diamond (four from one experiment) r²SCAN puts the solute on the observed side of the core, as its size alone would, and in GaN it picks the dislocation that gathers more Al, but not the one that gathers more Mg. Binding energies in other hosts, and the charge levels, are unchecked. In 15 repeats, a cell with 1.8 times the atoms changed r²SCAN's binding by 0.025 eV (3%) on average, and by up to 0.08 eV (20%) for a charged dopant in GaAs. In 5, a longer line changed it by 0.016 eV (1%) on average. In 29 random cases, two searches from different seeds, one twice as wide and neither with exchanges of atoms, gave main values within 0.05 eV in 25. For a vacancy and an interstitial in SiC they differed by 0.6 and 0.7 eV (19 and 66%). In 6 cases the energy at some charge differed by over 0.1 eV, so the other charges and the levels are less sure. On 67 bindings in 14 semiconductors, r²SCAN in VASP differed by 0.024 eV (2%) on average, and at most by 0.18 eV (43%), for Cu in InP. That leaves out five in which VASP ended in another spin state, and those in which it gave no value. In 58 tests of r²SCAN, PBEsol and RPBE on small cells, these settings gave forces within 0.5% of those at 600 eV with the default cores.", "charge": {"at_the_core": 0, "in_the_perfect_crystal": -1}, "binding_energy_eV": {"r²SCAN": 1.39, "HSE06": 1.43, "dielectric-dependent r²SCAN hybrid": 1.39}, "agreement": "All find attraction. They span 0.04 eV, or 3% of their mean size.", "by_charge": {"+2": {"r²SCAN at the core": "4 P + 1 B at 2.17–2.31 Å, 0.0 μB, but not stable while the clean core is neutral, so the core itself may hold these carriers", "r²SCAN in the perfect crystal": "4 P at 2.13–2.16 Å, 0.0 μB, and metastable, as freeing carriers to a band gains 0.17 eV"}, "+1": {"r²SCAN at the core": "4 P + 1 B at 2.17–2.28 Å, 1.0 μB", "r²SCAN in the perfect crystal": "4 P at 2.13–2.17 Å, 1.0 μB", "binding_eV": {"r²SCAN": 1.89, "HSE06": 2.22}}, "0": {"r²SCAN at the core": "4 P at 2.15–2.20 Å, 0.0 μB", "r²SCAN in the perfect crystal": "4 P at 2.14 Å, 0.0 μB", "binding_eV": {"r²SCAN": 1.61, "HSE06": 1.75}}, "−1": {"r²SCAN at the core": "4 P at 2.15–2.18 Å, 1.0 μB", "r²SCAN in the perfect crystal": "4 P at 2.12–2.13 Å, 1.0 μB", "binding_eV": {"r²SCAN": 1.09, "HSE06": 1.16}}, "−2": {"r²SCAN at the core": "changes the other dislocation's bonds, probably by passing carriers to it", "r²SCAN in the perfect crystal": "4 P at 2.11 Å, 0.0 μB"}}, "charge_levels": {"about": "Transitions between the charges that count, in eV above the perfect crystal's valence edge, so with no shallow, hydrogen-like ones. HSE06 has only the charges that r²SCAN makes stable, or nearly so, in or near its gap, at the core or in the crystal. The core's are given only within the window in which the clean core stays neutral, as judged by the clean array's bands and by opening a bond to trap two carriers.", "r²SCAN": {"crystal's_gap": 1.42, "in_the_perfect_crystal": {"+1/0": 0.04, "0/−1": 0.49, "−1/−2": 1.09}, "window": [0.15, 1.15], "at_the_core": {"+1/0": 0.32, "0/−1": 1.01}, "binding_eV_with_the_Fermi_level_at_the_window's_ends": [1.78, 1.04]}, "HSE06": {"crystal's_gap": 1.96, "in_the_perfect_crystal": {"+1/0": 0.09, "0/−1": 0.66, "−1/−2": 1.38}, "window": [0.16, 1.69], "at_the_core": {"+1/0": 0.55, "0/−1": 1.25}, "binding_eV_with_the_Fermi_level_at_the_window's_ends": [2.14, 0.85]}}, "by_place": {"about": "r²SCAN's binding at each unlike place that it relaxed, with the charge 0 there and in the perfect crystal.", "columns": ["x from the core's middle (Å)", "y", "the clean site's volume (% over the crystal's)", "nearest atoms", "binding (eV)"], "rows": [[1.5, -2.1, 6.6, "4 P at 2.15–2.20 Å", 1.61], [2.3, 0.4, 3.5, "1 B + 4 P at 2.10–2.43 Å", 1.56], [0.4, 0.5, -3.3, "2 B + 4 P at 2.11–2.51 Å", 1.5], [-0.1, 0.5, -3.9, "2 B + 4 P at 2.10–2.56 Å", 1.4], [2.6, 0.5, 3.5, "4 P at 2.14–2.17 Å", 1.38], [-0.7, 2.9, -6.2, "4 P at 2.12–2.19 Å", 0.36], [8.9, -7.5, 0.0, "4 P at 2.12–2.17 Å", -0.01, "between the dislocations"]]}, "structures_in_r²SCAN": {"about": "Of the main states. Atoms are given in Å from the guest, with z along the line, and at the core y normal to {111}. The crystal's nearest neighbours are 1.96 Å apart. A Löwdin charge depends on its basis, and suits only a comparison of the two places.", "clean_core": {"period_ang": 6.42, "in_6.42_ang_of_line": {"rings_of_3_4_5_or_7_atoms": {"5": 3}, "atoms_without_their_four_usual_neighbours": {"B bonded to 1 B and 3 P": 2}}, "shortest_and_longest_bonds_ang": {"B–P": [1.9, 2.07], "B–B": [1.89, 1.89]}, "least_and_greatest_bond_angle_deg": [88, 128]}, "at_the_core": {"ang_from_the_core's_middle": 2.6, "side": "away from the extra half-plane (stretched)", "clean_site's_Voronoi_volume_percent_over_the_crystal's": 6.6, "clean_site's_neighbours": {"P": 4}, "electron's_potential_energy_at_the_clean_site_over_the_far_atoms'_eV": -0.1, "nearest_atoms": "4 P at 2.15–2.20 Å", "ang_off_its_site": 0.08, "host_atoms_that_moved_over_0.3_bonds": 0, "Lowdin_charge_e": 0.84, "moment_added_to_the_cell_muB": 0.0, "atoms": ["Cu 0.00 0.00 0.00", "P 1.04 -0.88 -1.67", "P 0.17 2.06 0.61", "P 1.14 -0.68 1.72", "P -2.06 -0.64 -0.41", "B 1.12 2.52 -1.16", "B -2.92 0.00 1.20", "B 0.05 -0.09 -3.18", "B 0.96 -2.67 1.54", "B 2.88 -0.13 -1.49", "B 0.09 -0.02 3.25", "B -1.91 -2.64 -0.28", "B 0.96 -2.80 -1.69", "P 0.29 1.88 -2.86", "B -1.44 2.81 1.38", "B 2.97 -0.08 1.77", "P -1.85 -0.64 2.89"]}, "in_the_perfect_crystal": {"nearest_atoms": "4 P at 2.12–2.13 Å", "ang_off_its_site": 0.02, "host_atoms_that_moved_over_0.3_bonds": 0, "Lowdin_charge_e": 0.84, "moment_added_to_the_cell_muB": 1.0, "guest's_Hirshfeld_moment_muB": 0.24, "charge_correction_eV": 0.11, "atoms": ["Cu 0.00 0.00 0.00", "P 0.01 2.12 -0.04", "P -2.00 -0.72 0.04", "P 1.03 -0.77 1.70", "P 1.07 -0.71 -1.70", "B 0.02 -0.03 3.21", "B 0.04 -0.01 -3.21", "B -0.92 2.64 1.60", "B -2.80 -0.02 -1.60", "B -1.87 -2.66 0.01", "B 1.88 2.65 -0.02", "B 0.97 -2.65 -1.62", "B 2.82 -0.03 1.62", "B -2.83 -0.02 1.63", "B -0.92 2.68 -1.64", "B 0.97 -2.69 1.64", "B 2.86 -0.02 -1.65"]}}, "run_times": ["r²SCAN relaxation of the host alone in the dipole's cell, with a search for lower electronic states, in our DFT code (576 atoms): 23 s on one H100.", "a search of a defect's sites and shapes, with the learned potential PET-MAD, 2 runs (576 atoms): 275 to 346 s each on 16 vCPUs (AMD EPYC 9755).", "r²SCAN relaxation of the defect in the dipole's cell, with a search for lower electronic states, in our DFT code, 28 runs (576 atoms): 30 to 162 s each on one H100.", "relaxations with a learned potential, and not DFT, 10 runs (576 atoms): 3 to 11 s each on one shared H100.", "r²SCAN relaxation of the host after the guest has left, in the dipole's cell, with a search for lower electronic states, in our DFT code, 2 runs (576 atoms): 21 to 22 s each on one H100.", "HSE06 single point of the defect in the dipole's cell, with a search for lower electronic states, in our DFT code, 5 runs (576 atoms): 41 to 51 s each on one H100.", "HSE06 single point of the host alone in the dipole's cell, with a search for lower electronic states, in our DFT code (576 atoms): 33 s on one H100.", "r²SCAN relaxation of carriers that the clean core traps, in the dipole's cell, with a search for lower electronic states, in our DFT code, 2 runs (576 atoms): 23 to 29 s each on one H100.", "dielectric-dependent r²SCAN hybrid single point of the defect in the dipole's cell, with a search for lower electronic states, in our DFT code (576 atoms): 47 s on one H100.", "dielectric-dependent r²SCAN hybrid single point of the host alone in the dipole's cell, with a search for lower electronic states, in our DFT code (576 atoms): 44 s on one H100.", "r²SCAN relaxation of the host alone in the perfect supercell, with a search for lower electronic states, in our DFT code (576 atoms): 20 s on one H100.", "r²SCAN relaxation of the defect in the perfect supercell, with a search for lower electronic states, in our DFT code, 9 runs (576 atoms): 25 to 65 s each on one H100.", "HSE06 single point of the defect in the perfect supercell, with a search for lower electronic states, in our DFT code, 5 runs (576 atoms): 41 to 258 s each on one H100.", "HSE06 single point of the host alone in the perfect supercell, with a search for lower electronic states, in our DFT code (576 atoms): 32 s on one H100.", "dielectric-dependent r²SCAN hybrid single point of the defect in the perfect supercell, with a search for lower electronic states, in our DFT code (576 atoms): 72 s on one H100.", "dielectric-dependent r²SCAN hybrid single point of the host alone in the perfect supercell, with a search for lower electronic states, in our DFT code (576 atoms): 41 s on one H100."]}